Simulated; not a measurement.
{"formula": "Sc2WFe5B2", "space_group": "P4/mbm", "property": "orbital make-up of the electronic states", "method": {"name": "r²SCAN, with Löwdin's projections of the states", "program": "our DFT code", "known_error": "In our tests on 61 crystals, our DFT code and VASP agreed within 0.05 eV on a centre and 1 point on a share nine times in ten, but another choice of orbitals often changes a share by 10 to 60% of itself, and typically moves a centre by 0.1 eV, or by 0.3 for an early metal's d and 0.7 for a metal's p."}, "notes": ["Our DFT code projects the states on free atoms' orbitals, made orthogonal by Löwdin's method, and our own script averages over energy, so counts and shares are approximate.", "A shell's centre is the mean energy of the middle 80% of its filled states, over all its element's atoms, and its marks are the means around their 10% and 90% points. Its count includes its share of the bonds, so a formally empty shell has one too.", "Energies are from the Fermi level, and states are counted down to −12 eV, or −17 for Sc 3d, W 5d and B 2p. A shell may have gaps between its marks, so its centre is a mean and needn't be a level. Weight in a distant band can pull a mark far out, and the centre too.", "Densities of states are of both spins, and are converged to about 5%, except beside narrow peaks and in dips. Those at the Fermi level are averaged over about 0.1 eV, so beside a steep edge they take in its tail.", "The rest of the states lies in shells that aren't named, such as most elements' outer s, or in no orbital, as between the atoms. Most metals' empty p shells aren't projected on, so their neighbours' counts and shares take in part of that weight.", "The d shell of Sc is wide enough to take in part of the neighbours' states, so its weight in the filled states and at the Fermi level can be too high.", "These states are calculated without spin–orbit coupling, which would split W 5d.", "The remaining notes are on the crystal's structure and ground state.", "r²SCAN puts the magnetic metals Cr, Fe and Co too low in energy beside many of their compounds, so one that has been made can seem unstable, most of all where that element is among its competing phases.", "r²SCAN can give a metal moments that are too large, or that the real one lacks, and can choose the wrong order."], "structure": {"cell": {"a": 9.086, "c": 2.961}, "sites": [["Sc", "4g", 0.1751, 0.6751, 0], ["W", "2a", 0, 0, 0], ["Fe", "2c", 0, 0.5, 0.5], ["Fe", "8j", 0.0656, 0.2211, 0.5], ["B", "4g", 0.3815, 0.8815, 0]], "relaxed_in": "r²SCAN", "starting_structure": "a calculated one from the Alexandria database"}, "values": {"filled_shells": {"Sc 3d": {"electrons_per_atom": 2.0, "centre_eV": -2.3, "lower_mark_eV": -5.5, "upper_mark_eV": -0.5}, "W 5d": {"electrons_per_atom": 5.1, "centre_eV": -2.79, "lower_mark_eV": -4.7, "upper_mark_eV": -0.9}, "Fe 3d": {"electrons_per_atom": 6.7, "centre_eV": -2.67, "lower_mark_eV": -4.6, "upper_mark_eV": -0.9}, "B 2p": {"electrons_per_atom": 2.8, "centre_eV": -3.77, "lower_mark_eV": -6.1, "upper_mark_eV": -1.3}}, "states_at_the_fermi_level_per_eV_per_atom": 0.81, "mean_states_per_eV_per_atom_in_ranges_from_the_fermi_level": {"−1.5 to 0 eV": 0.79, "−0.3 to 0 eV": 0.49, "0 to 0.3 eV": 0.95, "0 to 1.5 eV": 0.71}, "shares_at_the_fermi_level_percent": {"Fe 3d": 55, "Sc 3d": 18, "W 5d": 11, "B 2p": 6, "the rest": 9}, "states_at_the_fermi_level_per_eV_per_atom_of_its_element": {"Sc 3d": 0.75, "W 5d": 0.92, "Fe 3d": 0.89, "B 2p": 0.24}}, "ground_state": {"method": "r²SCAN", "program": "our DFT code", "energy_above_hull_meV_per_atom": 198, "magnetic_order": "antiferromagnetic"}, "notes_on_the_results": {"notes": ["Within 1.5 eV of the Fermi level the density of states, per eV and atom and averaged over about 0.1 eV, is highest (1.26) at −1.15 eV. Within 1.5 eV of the Fermi level it is lowest (0.40) at −0.20 eV."]}, "run_times": {"this_property": ["Our DFT code, r²SCAN single point with density of states (40 atoms, 96 k-points, 704-point k-mesh for the density of states, spin-polarised): 4.4 min on 16 vCPUs (AMD EPYC)."]}}